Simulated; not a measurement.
{"formula": "CuMgMn3O8", "space_group": "C2/m", "property": "magnetic ground state among collinear orders", "method": {"name": "r²SCAN+U (U = 1.7 eV on Mn)", "program": "dft", "known_error": "On oxides and halides with a U in our tests, it told rightly whether a magnet has a net moment or is an antiferromagnet in 158 of 184, missed measured ordered moments by 0.3 μB on average, and gave an order to 10 of 11 that really have none. Its competing phases and elements may have used any of our builds. Put on one zero, their energies agreed within 0.13 meV per atom in nine of ten, but about one magnetic run in fifty ended in another state."}, "notes": ["The moments are spins alone, and a site's is that within a sphere whose radius is about 0.4 of its atom's shortest bond.", "A label such as Mn1 counts that element's sites, in the structure's order.", "r²SCAN binds monovalent Cu in oxides too weakly against divalent Cu and the metal, by about 0.1 eV for each Cu atom in our test against measurement. So it makes Cu₂O unstable against CuO and Cu, though the real one is stable."], "caution": "Some of these results are doubtful; see the notes after them.", "values": {"magnetic_order": "ferrimagnetic", "kind_of_order_is_decided_in_this_method": false, "net_moment_μB_per_formula_unit": 8.0, "magnetisation_T": 0.65, "site_moments_μB": {"Cu": -0.68, "Mn1": 2.71, "Mn2": 2.67, "O2": -0.07, "O3": -0.1}, "list_of_orders_from_another_structure_or_filling": [{"order": "spins opposed in all of the Cu–Mn pairs at 2.88 Å and none at 5.22 Å", "energy_meV_per_magnetic_atom": -8.1}, {"order": "the ground state's order (spins opposed in all of the Cu–Mn pairs at 2.88 Å and all at 5.22 Å)", "energy_meV_per_magnetic_atom": -6.7}, {"order": "spins opposed in none of the Cu–Mn pairs at 2.88 Å and all at 5.22 Å", "energy_meV_per_magnetic_atom": -0.1}, {"order": "parallel spins", "energy_meV_per_magnetic_atom": 0}]}, "structure": {"cell": {"a": 10.184, "b": 5.673, "c": 5.915, "beta": 123.35}, "sites": [["Cu", "2a", 0, 0, 0], ["Mg", "2d", 0, 0.5, 0.5], ["Mn", "2b", 0, 0.5, 0], ["Mn", "4e", 0.25, 0.25, 0], ["O", "4i", 0.2628, 0, 0.2215], ["O", "4i", 0.2721, 0, 0.8034], ["O", "8j", 0.0245, 0.2605, 0.8001]], "relaxed_in": "r²SCAN+U (U = 1.7 eV on Mn)", "starting_structure": "a calculated one from the Materials Project"}, "ground_state": {"method": "r²SCAN+U", "program": "dft", "energy_above_hull_meV_per_atom": 64}, "notes_on_the_results": {"notes": ["By their coarse meshes of k-points, the list's energies can be several meV off.", "The runs in the list of orders had another structure, spin state or filling of the orbitals than the ground state, so their energies don't measure the coupling of its spins.", "The crystal's relaxation began in space group R-3m with 13 atoms in the primitive cell, and didn't keep that symmetry.", "The magnetic order is undecided, since the order that was lowest in rougher runs has no final run on this structure. The values are for the lowest that has one. Spins are opposed in all of the Cu–Mn1 pairs at 2.84 Å and in none of the Mn2–Mn2 pairs at 2.84 Å.", "This is the lowest state found from 15 collinear starts. The list's distances and energies, per Cu or Mn atom, are from rougher runs with fewer k-points, on the structure to which parallel spins first relaxed. With the two compared states relaxed and with the full k-points, this state lies 8.2 meV per Cu or Mn atom below parallel spins. The order that is lowest in the list ends 36 meV per Cu or Mn atom above this one. It seems to lack the change of structure that this one has. So that difference may be no coupling of the spins, and the pattern of the opposed spins is in doubt. The list leaves out further states, from +8.1 up.", "Parallel spins gain 36 meV per Cu or Mn atom by a distortion that changes the crystal's symmetry, to which an opposed order led, and the comparison allows for that.", "The crystal has moments on Cu, which has no U, and in our tests on such compounds the gap in r²SCAN+U was typically a third of HSE06's."]}}